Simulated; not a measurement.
{"formula": "Rb2TiCl4", "space_group": "I4/mmm", "property": "effective masses", "method": {"name": "r²SCAN+U+rVV10 without spin–orbit coupling or phonons, as the bare bands' conductivity masses, averaged over each edge's carriers at 300 K", "program": "The DFT code and BoltzTraP2 26.3.1"}, "notes": ["A carrier's mass is the harmonic mean over directions.", "The distance to the next band is the least at one k-point, among the states within 0.1 eV of the edge.", "The masses are averaged over magnetic domains.", "The moments are held in their order, which a real crystal may have lost at 300 K. Another order, even of nearly the same energy, can halve or double a heavy mass.", "Values are capped at 50 mₑ. A heavier mass is only rough, and the interpolation's noise can make it far too light.", "These masses can depend strongly on the U, and with the same U two codes differed by a quarter in one of our tests. Real carriers in such a crystal may hop as small polarons, which are left out.", "The remaining notes are on the crystal's structure and ground state.", "In our tests on five chlorides and bromides, the gap in r²SCAN with a U was up to 1.5 eV too narrow.", "r²SCAN+U+rVV10 can choose the wrong magnetic order, or give one to a crystal that really has none."], "caution": "Some of these results are doubtful; see the notes after them.", "structure": {"cell": {"a": 5.039, "c": 16.108}, "sites": [["Rb", "4e", 0, 0, 0.359], ["Ti", "2a", 0, 0, 0], ["Cl", "4c", 0, 0.5, 0], ["Cl", "4e", 0, 0, 0.1588]], "relaxed_in": "r²SCAN+U+rVV10 (U = 1.4 eV on Ti)", "starting_structure": "a calculated one from the Alexandria database"}, "values": {"electron_mass_mₑ": 4.6, "electron_masses_by_direction_mₑ": {"in the ab plane": 4.2, "along c": 5.4}, "electron_density_of_states_mass_mₑ": 3.5, "effective_density_of_conduction_states_at_300_K_per_cm3": 1.6e+20, "distance_to_the_next_conduction_band_of_its_spin_eV": 0.68, "hole_mass_mₑ": 5.3, "hole_masses_by_direction_mₑ": {"in the ab plane": 3.5, "along c": "over 50"}, "hole_density_of_states_mass_mₑ": 6.6, "effective_density_of_valence_states_at_300_K_per_cm3": 4.2e+20, "distance_to_the_next_valence_band_of_its_spin_eV": 0.01}, "ground_state": {"method": "r²SCAN+U+rVV10", "program": "dft", "energy_above_hull_meV_per_atom": 4, "magnetic_order": "antiferromagnetic"}, "notes_on_the_results": {"notes": ["Holes: 3.55 mₑ in the ab plane and 220 along c, with a harmonic mean of 5.29. Their density-of-states mass, with all bands and valleys, is 6.55 mₑ. At the edge's own wavevector, the next band of its spin lies 0.11 eV lower. Among the states within 0.1 eV of the edge, that vertical distance falls to about 0.01 eV.", "The magnetic cell is twice as large as the crystal's primitive cell. That folds the bands, so the next band can be the same one, brought from another wavevector."], "on_the_method": {"known_error": "We have no test on magnets or on bands as narrow as its electrons' and holes', whose masses depend strongly on the functional and the U, and whose real carriers often hop as small polarons."}}, "run_times": {"this_property": ["r²SCAN+U+rVV10 single point with band energies, 4 runs (14 atoms, 120 k-points, spin-polarised): from 14 s (bands at 48 k-points) to 85 s (bands at 320 k-points) on 16 vCPUs, summing to 3.9 min.", "BoltzTraP2, band interpolation and Boltzmann transport (14 atoms, 6 bands, 292 irreducible k-points): 5 s on 4 vCPUs (AMD EPYC).", "Together these used 62 vCPU-minutes."]}}